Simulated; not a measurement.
{"formula": "Rh2Ge3S3", "space_group": "R-3", "property": "elastic stiffness", "method": {"name": "r²SCAN, from the stresses under strains of about 1% with the atoms relaxed, at 0 K", "program": "dft", "known_error": "In our tests of r²SCAN on semiconductors and insulators without moments, the bulk modulus was typically 6% from the measured one (167 crystals), and the shear modulus 4%, mostly too high (57)."}, "notes": ["The constants are the independent ones, in Voigt's notation, with x along a and y in the plane of a and b.", "The first three moduli are a polycrystal's, as Hill's means of Reuss's and Voigt's bounds, and they give the sound speeds and the Debye temperature. The hydrostatic bulk modulus is a single crystal's, in the limit of zero pressure. The minimum conductivity is Cahill's estimate of what vibrations alone would carry in the same solid fully disordered, at high temperature, and isn't the crystal's.", "An elastically stable crystal can still have unstable vibrations."], "structure": {"cell": {"a": 11.743, "c": 14.449}, "sites": [["Rh", "6c", 0, 0, 0.2489], ["Rh", "18f", 0.0007, 0.4988, 0.7527], ["Ge", "18f", 0.0173, 0.1801, 0.3392], ["Ge", "18f", 0.0564, 0.599, 0.6018], ["S", "18f", 0.0259, 0.1883, 0.8339], ["S", "18f", 0.0501, 0.5959, 0.0953]], "relaxed_in": "r²SCAN", "starting_structure": "a calculated one from the Materials Project"}, "values": {"bulk_modulus_GPa": 122, "shear_modulus_GPa": 76.5, "young_modulus_GPa": 190, "poisson_ratio": 0.24, "elastically_stable": true, "elastic_constants_GPa": {"C11": 221, "C12": 69.3, "C13": 74.2, "C33": 223, "C44": 79.0, "C14": 4.8, "C15": 0.3}, "density_g_per_cm3": 6.0, "hydrostatic_bulk_modulus_GPa": 122, "bulk_modulus_bounds_GPa": [122, 122], "shear_modulus_bounds_GPa": [76.4, 76.6], "universal_anisotropy_index": 0.02, "bulk_over_shear_modulus": 1.6, "young_moduli_along_x_y_z_GPa": [186, 186, 185], "linear_compressibilities_along_x_y_z_per_TPa": [2.77, 2.77, 2.64], "longitudinal_sound_speed_km_per_s": 6.11, "transverse_sound_speed_km_per_s": 3.57, "mean_sound_speed_km_per_s": 3.96, "debye_temperature_K": 450, "minimum_lattice_thermal_conductivity_W_per_m_K": 1.1}, "measured": ["Measured on RhGe1.5S1.5 (alloy, skutterudite-type): density 6.09 g/cm³ (298 K, X-ray diffraction).", "Measured on RhGe1.5S1.5 (alloy, skutterudite-type, ordered anions, R-3): density 6.09 g/cm³ (298 K, X-ray density)."], "ground_state": {"method": "r²SCAN", "program": "dft", "energy_above_hull_meV_per_atom": 0, "magnetic_order": "none"}, "notes_on_the_results": {"notes": ["The remaining notes are on the crystal's structure and ground state.", "At its size, the gap in r²SCAN is typically 20 to 40% too narrow, by our tests, and can be under half the real one."]}, "run_times": {"this_property": ["r²SCAN relaxation in a fixed cell for the elastic constants, 4 runs (32 atoms, 108 k-points, 5 steps): 76 s to 2.2 min each on 16 vCPUs, summing to 6.9 min.", "r²SCAN relaxation in a fixed cell for the elastic constants (32 atoms, 108 k-points, 3 steps): 4 s on one H100 GPU.", "Together these used 1.8 vCPU-hours and 4 s of an H100."]}}